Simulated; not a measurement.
{"formula": "Ta2VFe5B2", "space_group": "P4/mbm", "property": "Bader charges", "method": {"name": "r²SCAN, with Bader's analysis of the density", "program": "our DFT code", "known_error": "In our tests on over 100 crystals, our DFT code's and VASP's mean charges of an element differed by 0.01 e in the median, and by about 0.3 e at most, in perchlorates, where our DFT code's match a calculation with all the electrons."}, "notes": ["Sites are numbered by element in the order of the structure's list, and are given only where an element's atoms differ by 0.05 e or more.", "A Bader charge is not an oxidation state: in a salt it's usually smaller, and in an alloy it also counts how the atoms share the space.", "Our own script averages the atoms' charges, and gives any maximum of the density on a bond between two like atoms of a non-metal or metalloid to those atoms.", "Electrons between the atoms, as in an electride, count as an atom's unless the density has a maximum there.", "The values leave out spin–orbit coupling.", "The remaining notes are on the crystal's structure and ground state.", "r²SCAN puts the magnetic metals Cr, Fe and Co too low in energy beside many of their compounds, so one that has been made can seem unstable, most of all where that element is among its competing phases.", "r²SCAN can give a metal moments that are too large, or that the real one lacks, and can choose the wrong order."], "caution": "The crystal's structure or ground state is in some doubt; see the notes after the results.", "values": {"mean_charges_e": {"Ta": 1.31, "V": 0.94, "Fe": -0.4, "B": -0.78}, "charges_of_unlike_sites_e": {"Fe1": -0.23, "Fe2": -0.44}, "mean_basin_volumes_Å3": {"Ta": 12.6, "V": 9.7, "Fe": 11.5, "B": 8.2}}, "structure": {"cell": {"a": 8.569, "c": 2.965}, "sites": [["Ta", "4g", 0.1761, 0.6761, 0], ["V", "2a", 0, 0, 0], ["Fe", "2c", 0, 0.5, 0.5], ["Fe", "8j", 0.068, 0.2164, 0.5], ["B", "4g", 0.38, 0.88, 0]], "relaxed_in": "r²SCAN", "starting_structure": "a calculated one from the Alexandria database"}, "ground_state": {"method": "r²SCAN", "program": "our DFT code", "energy_above_hull_meV_per_atom": 136, "magnetic_order": "ferrimagnetic", "kind_of_order_is_decided_in_this_method": false}, "notes_on_the_results": {"notes": ["The remaining notes are on the crystal's structure and ground state.", "The magnetic order is undecided, since the lowest states are too close to rank with confidence."]}, "run_times": {"this_property": ["Our DFT code, r²SCAN single point with Bader charges (20 atoms, 384 k-points, spin-polarised): 1.9 min on 16 vCPUs (AMD EPYC)."]}}